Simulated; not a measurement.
{"formula": "Cs6GaSb3", "space_group": "P2_1/m", "property": "surface energy and band edges", "of": {"face": "(1 0 -1)", "termination": "Cs, with Cs at 0.16 Å and Ga at 0.62 Å beneath it as cut"}, "method": {"name": "r²SCAN+rVV10 on a slab, with HSE06 for the band edges that are marked so", "program": "dft", "known_error": "In our tests on ten faces, ionisation energies were on average 0.4 eV off in HSE06 and 0.8 in r²SCAN, and up to 1.1 and 1.7 too low (MgO), and seven faces' affinities 0.3 and 0.4 eV off on average, and up to 0.9 and 1.2; the surface energy is untested."}, "notes": ["The band edges are the crystal's own, and leave out the face's states in the gap.", "The slab is bare and stoichiometric. A learned potential (PET-OMat) chose its cut and starting positions, from which r²SCAN+rVV10 relaxed it, with its middle held. A reconstruction may have been missed.", "The values leave out spin–orbit coupling.", "The remaining notes are on the crystal's structure and ground state.", "Without spin–orbit coupling, a narrow gap in r²SCAN+rVV10 of a compound of Sb, Te, Hg or Tl can be too wide as well as too narrow."], "structure": {"cell": {"a": 10.785, "b": 6.456, "c": 12.675, "beta": 101.21}, "sites": [["Cs", "2e", 0.0437, 0.25, 0.0789], ["Cs", "2e", 0.0522, 0.25, 0.4455], ["Cs", "2e", 0.3692, 0.25, 0.9811], ["Cs", "2e", 0.378, 0.25, 0.3253], ["Cs", "2e", 0.4018, 0.25, 0.6343], ["Cs", "2e", 0.7406, 0.25, 0.2162], ["Ga", "2e", 0.8249, 0.25, 0.7206], ["Sb", "2e", 0.0714, 0.25, 0.7675], ["Sb", "2e", 0.6901, 0.25, 0.876], ["Sb", "2e", 0.7127, 0.25, 0.5178]], "relaxed_in": "r²SCAN+rVV10", "starting_structure": "a measured one from the Crystallography Open Database", "slab": {"atoms": 60, "thickness_A": 26.9, "surface_cell": {"a": 6.46, "b": 14.96, "gamma": 90.0}}}, "values": {"surface_energy_J_per_m2": 0.35, "ionisation_energy_eV": 2.34, "electron_affinity_eV": 1.34, "ionisation_energy_hse06_eV": 2.48, "electron_affinity_hse06_eV": 1.27, "gap_at_face_eV": 0.85, "filled_surface_states_above_valence_top_eV": 0.15, "tensile_surface_stress_averaged_over_directions_N_per_m": -0.1, "outer_atoms_move_out_from_slab_middle_A": {"Cs": 0.06}}, "ground_state": {"method": "r²SCAN+rVV10", "program": "dft", "energy_above_hull_meV_per_atom": 0, "magnetic_order": "none"}, "notes_on_the_results": {"notes": ["The cut breaks 12.4 Cs–Sb (3.92 to 4.28 Å) and 2.1 Ga–Sb (2.67 Å) bonds per nm², besides 10.4 Cs–Cs (3.82 to 4.29 Å) and 4.1 Cs–Ga (3.88 Å) contacts, for the two new faces together.", "Another cut of this face gives 0.24 J/m²."]}, "run_times": {"this_property": ["The learned potential PET-OMat, first guess at the structure, which DFT may not use (20 atoms): 11 s on 4 vCPUs (AMD EPYC).", "The learned potential PET-OMat, screening and relaxations of candidate slabs, 3 runs (at most 128 atoms): from 59 s (1 face) to 10 min (16 faces) on 16 vCPUs (AMD EPYC), summing to 12 min.", "r²SCAN+rVV10 relaxation in a fixed cell, 8 runs (cell with vacuum): from 16 s (20 atoms, 6 k-points, 4 steps) to 97 s (60 atoms, 8 k-points, 6 steps) on 16 vCPUs (AMD EPYC), summing to 6.8 min.", "r²SCAN+rVV10 single point, 13 runs: from 13 s (20 atoms, 45 k-points) to 68 s (60 atoms, 10 k-points, cell with vacuum) on 16 vCPUs (AMD EPYC), summing to 6.3 min.", "r²SCAN+rVV10 single point, 2 runs (20 atoms, 6 k-points, cell with vacuum): 31 to 36 s each on 4 vCPUs (AMD EPYC).", "r²SCAN+rVV10 single point with band energies, 5 runs: from 12 s (20 atoms, 30 k-points, bands at 1 k-point) to 2.6 min (60 atoms, 10 k-points, bands at 14 k-points, cell with vacuum) on 16 vCPUs (AMD EPYC), summing to 7.1 min.", "r²SCAN+rVV10 single point with band energies (20 atoms, 12 k-points, bands at 1 k-point): 16 s on 4 vCPUs (AMD EPYC).", "HSE06 single point with band energies (20 atoms, 12 k-points, bands at 2 k-points): 31 s on 32 vCPUs (AMD EPYC).", "HSE06 single point, 4 runs (6 k-points, cell with vacuum): from 52 s (20 atoms) to 3.7 min (40 atoms) on 16 vCPUs (AMD EPYC), summing to 9.3 min.", "Together these used 11 vCPU-hours.", "These runs were for 4 cuts of its faces together."]}}